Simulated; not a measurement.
{"formula": "Ta2V3Ge", "space_group": "P6_3/mmc", "property": "electric field gradients and quadrupole couplings", "method": {"name": "r²SCAN", "program": "dft", "known_error": "In our tests on 74 crystals, 83 quadrupole couplings of various elements lay typically 10% from the measured ones, and within 25% four times in five, though small ones can be far off."}, "notes": ["The gradients are for atoms at rest. Vzz is the tensor's principal value of largest size. A coupling is the size of eQVzz/h, for the isotope's tabulated quadrupole moment Q (Stone, IAEA, INDC(NDS)-0833, 2021).", "Spin–orbit coupling is left out, which can move the gradients at and beside Ta. In our tests it moved some heavy elements' by next to nothing, and Bi's in Bi₂Se₃ by over half."], "caution": "Some of these results are doubtful; see the notes after them.", "structure": {"cell": {"a": 4.966, "c": 8.381}, "sites": [["Ta", "4f", "1/3", "2/3", 0.0619], ["V", "6h", 0.8271, 0.6542, 0.25], ["Ge", "2a", 0, 0, 0]], "relaxed_in": "r²SCAN", "starting_structure": "a calculated one from the Materials Project"}, "values": {"sites": {"Ta": {"Vzz_1e21_V_per_m2": -13.0, "asymmetry": 0.0, "isotope": "181Ta", "quadrupole_coupling_size_MHz": 999, "highest_NQR_line_MHz": 214}, "V": {"Vzz_1e21_V_per_m2": 2.12, "asymmetry": 0.27, "Vzz_axis": "along c", "isotope": "51V", "quadrupole_coupling_size_MHz": 2.67, "highest_NQR_line_MHz": 0.568}, "Ge": {"Vzz_1e21_V_per_m2": -9.1, "asymmetry": 0.0, "isotope": "73Ge", "quadrupole_coupling_size_MHz": 43.1, "highest_NQR_line_MHz": 7.19}}}, "ground_state": {"method": "r²SCAN", "program": "dft", "energy_above_hull_meV_per_atom": 18, "magnetic_order": "none"}, "notes_on_the_results": {"notes": ["By Löwdin's projections, V's d orbitals hold 4.03 electrons, and dxy + dx²−y² − (dxz + dyz)/2 − dz² is +0.23, with z along the axis of Vzz. These counts move charge from anions to cations, so they compare only between sites with like neighbours, and to about 0.03 electron. A positive imbalance makes Vzz more positive, but uneven p orbitals, which aren't counted, often outweigh it.", "At Ta and Ge, a coarser mesh of k-points may change the gradient by up to a quarter, or by 0.04 × 10²¹ V/m² where it is small."]}, "run_times": {"this_property": ["r²SCAN single point with electric field gradients (12 atoms, 1,352 k-points): 11 s on 16 vCPUs (AMD EPYC).", "r²SCAN single point with electric field gradients (12 atoms, 600 k-points): 19 s on 4 vCPUs (AMD EPYC).", "r²SCAN single point (12 atoms, 600 k-points): 28 s on 4 vCPUs (AMD EPYC).", "Together these used 6.1 vCPU-minutes."]}}